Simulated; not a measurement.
{"formula": "SiAs4Te7", "space_group": "P-3m1", "property": "Seebeck coefficient against doping and temperature", "of": {"carriers": "holes"}, "method": {"name": "Boltzmann equation at a constant relaxation time, on r²SCAN's bands with spin–orbit coupling and without rVV10", "program": "The DFT code and BoltzTraP2 26.3.1", "known_error": "In our tests on six undoped semimetals at 300 K, it had the wrong sign in four, and missed the measured coefficients by 9 to 177 μV/K. In later tests with the DFT code on ScAs and WSi₂, whose bands overlap by over 1 eV, it had the right signs, and missed their small coefficients by up to 7 μV/K. In our tests on 18 doped crystals with gaps under 1 eV in r²SCAN, it missed 76 measured coefficients by 24 μV/K in the median, and nine in ten by under 100. Our checks add no k-points between the lines that a note describes, so a value can occasionally be off by several times what they show, above all where many bands cross near an edge, as in a supercell."}, "notes": ["Each mass is that of one parabolic band with as many holes and the same conductivity or Seebeck coefficient. Those are of the holes alone, and count the undoped crystal's own among them.", "The values without an axis are for grains of all orientations side by side.", "While one sign of carrier conducts, the coefficient depends on how the relaxation time changes with energy, and not on its length. The second set of values has scattering in proportion to the density of states, which in doped crystals missed measurements by more, nearly always falling short, and sometimes had the wrong sign.", "The highest power factor is sought among the dopings of 10¹⁷ to 10²¹ per cm³ that give the coefficient the carriers' own sign, and leave the Fermi level within 0.5 eV of the gap.", "Doping only moves the Fermi level in the static crystal's bands, which is crude at 10²¹ per cm³. Phonon drag and polarons are left out, and whether the crystal can be so doped or so heated isn't calculated.", "The remaining notes are on the crystal's structure and ground state.", "With spin–orbit coupling a gap in r²SCAN+rVV10 is usually too narrow, so it needn't be nearer the real one than the gap without."], "caution": "Some of these results are doubtful; see the notes after them.", "values": {"net_doping_per_cm3": [1e+18, 1e+19, 1e+20, 1e+21], "seebeck_coefficient_microvolt_per_K": {"300 K": [113, 212, 155, 7], "600 K": [7, 29, 140, 30], "900 K": [null, null, 26, 55]}, "seebeck_coefficient_with_scattering_by_density_of_states_microvolt_per_K": {"300 K": [-32, -27, 27, 44], "600 K": [-19, -17, 4, 41], "900 K": [-26, -24, -11, 31]}, "seebeck_coefficient_by_axis_microvolt_per_K": {"a": {"300 K": [60, 182, 161, 14], "600 K": [-27, -5, 129, 39], "900 K": [-58, -52, 9, 61]}, "c": {"300 K": [294, 278, 144, -12], "600 K": [null, 148, 169, 6], "900 K": [null, null, null, 36]}}, "conductivity_over_relaxation_time_1e18_per_ohm_m_s": {"300 K": [1.3, 1.9, 10, 41], "600 K": [5.8, 5.8, 8.6, 34], "900 K": [12, 12, 13, 30]}, "conductivity_over_relaxation_time_by_axis_1e18_per_ohm_m_s": {"a": {"300 K": [1.5, 1.9, 10, 46], "600 K": [6.8, 6.8, 9.2, 38], "900 K": [15, 15, 15, 34]}, "c": {"300 K": [0.88, 1.7, 11, 32], "600 K": [3.6, 3.9, 7.4, 26], "900 K": [null, 7.5, 8.8, 22]}}, "undoped_seebeck_coefficient_microvolt_per_K": {"300 K": 94, "600 K": 4, "900 K": null}, "undoped_seebeck_coefficient_with_scattering_by_density_of_states_microvolt_per_K": {"300 K": -31, "600 K": -19, "900 K": -26}, "undoped_seebeck_coefficient_by_axis_microvolt_per_K": {"a": {"300 K": 41, "600 K": -29, "900 K": -58}, "c": {"300 K": 291, "600 K": null, "900 K": null}}, "undoped_conductivity_over_relaxation_time_1e18_per_ohm_m_s": {"300 K": 1.3, "600 K": 5.8, "900 K": 12}, "undoped_conductivity_over_relaxation_time_by_axis_1e18_per_ohm_m_s": {"a": {"300 K": 1.5, "600 K": 6.8, "900 K": 15}, "c": {"300 K": 0.81, "600 K": 3.6, "900 K": null}}, "undoped_carriers_of_each_sign_per_cm3": {"300 K": 5.1e+18, "600 K": 4e+19, "900 K": 1.1e+20}, "fermi_level_below_the_valence_band_top_eV": {"300 K": [-0.04, -0.02, 0.05, 0.18], "600 K": [-0.06, -0.05, 0.0, 0.18], "900 K": [-0.06, -0.06, -0.03, 0.17]}, "conductivity_mass_in_electron_masses": {"300 K": [0.22, 0.22, 0.28, 0.68], "600 K": [0.4, 0.4, 0.43, 0.83], "900 K": [0.58, 0.58, 0.6, 0.95]}, "seebeck_mass_in_electron_masses": {"300 K": [1.2, 1.2, 1.4, 0.23], "600 K": [1.3, 1.3, 1.2, 0.52], "900 K": [null, null, 1.1, 0.71]}, "highest_power_factor_over_relaxation_time_1e10_W_per_m_K2_s": {"300 K": 25, "600 K": 26, "900 K": null}, "doping_at_that_power_factor_per_cm3": {"300 K": 1e+20, "600 K": 2e+20, "900 K": null}, "seebeck_coefficient_at_that_power_factor_microvolt_per_K": {"300 K": 142, "600 K": 132, "900 K": null}, "gap_of_these_bands_eV": 0.01}, "structure": {"cell": {"a": 4.054, "c": 23.081}, "sites": [["Si", "1a", 0, 0, 0], ["As", "2d", "1/3", "2/3", 0.1527], ["As", "2d", "1/3", "2/3", 0.4203], ["Te", "1b", 0, 0, 0.5], ["Te", "2c", 0, 0, 0.2212], ["Te", "2d", "1/3", "2/3", 0.6486], ["Te", "2d", "1/3", "2/3", 0.9291]], "relaxed_in": "r²SCAN+rVV10", "starting_structure": "a calculated one from the Alexandria database"}, "ground_state": {"method": "r²SCAN+rVV10", "program": "dft", "energy_above_hull_meV_per_atom": 73, "magnetic_order": "none"}, "notes_on_the_results": {"notes": ["The undoped crystal's own electrons and holes change the coefficient by 10 μV/K or more up to 10¹⁹ per cm³ at 300 K, up to 10²⁰ at 600 K and up to 10²⁰ at 900 K, and the second set's often at heavier doping and lower temperature too. Those values, of which some even have their sign reversed, hang on the gap, and on giving electrons and holes the same relaxation time. r²SCAN usually makes a gap too narrow. HSE06 gives these bands a gap of 0.17 eV.", "The bands have a gap of 0.01 eV, against a gap of 0.17 eV without spin–orbit coupling. A narrow gap or an overlap can change much with the method, and these results with it.", "The sums count the calculated bands' states within 1.2 eV of the band edges, with BoltzTraP2's limit on the Fermi function's argument (fd._FD_XMAX) set to 60. For the second set, our script finds the mean squared velocity at each energy in bins of 0.005 meV, on up to eight randomly shifted k-meshes.", "BoltzTraP2 interpolated the bands from 1,564 k-points that symmetry leaves distinct, and misses further points near the edges by about 4 meV. The crystal's lattice planes lie up to 23.1 Å apart, so each k-point near a band edge was put on a line of 16 across the zone, at right angles to those planes. As a check, the sums were repeated with lines of half as many, and with a Fourier series that is smoother from one line to the next, and on a coarser mesh of the interpolated bands, each time with other random shifts. That changes the given tables of Seebeck coefficients and conductivities by 5% or less, with a coefficient's size taken as at least 86 μV/K and at most 500. Any that it changes by over 5%, or doesn't give, is null, as is an axis's coefficient wherever its conductivity is. So is any mass or power factor that rests on one, or itself changes by over 10%, or whose best doping isn't settled.", "The undoped values hang on the gap, and the coefficient above all on the assumption that electrons and holes have the same relaxation time. At 300 and 600 K the two sets disagree even in its sign, so the bands alone don't settle it.", "The remaining notes are on the crystal's structure and ground state.", "In r²SCAN+rVV10, a gap as narrow as this crystal's is often half the real one, or less.", "Spin–orbit coupling takes the ground state's density of states at the Fermi level from 0.00 to 0.02 per eV per atom."]}, "run_times": {"this_property": ["r²SCAN single point, 2 runs (12 atoms): 4 s (36 k-points) and 8 s (144 k-points) on 4 vCPUs (AMD EPYC).", "r²SCAN single point with band energies, 4 runs (12 atoms, 144 k-points): from 8 s (bands at 51 k-points) to 22 s (bands at 125 k-points) on 16 vCPUs (AMD EPYC), summing to 65 s.", "r²SCAN single point with band energies, 2 runs (12 atoms, 144 k-points): 10 s (bands at 10 k-points) and 12 s (bands at 19 k-points) on 4 vCPUs (AMD EPYC).", "r²SCAN+SOC single point with band energies, 4 runs (12 atoms, 98 k-points): from 29 s (bands at 19 k-points) to 1.7 min (bands at 122 k-points) on 16 vCPUs (Intel Xeon), summing to 3.9 min.", "r²SCAN+SOC single point with band energies, 7 runs (12 atoms, 98 k-points, bands at 187 k-points): 90 s to 2.5 min each on 16 vCPUs (Intel Xeon), summing to 14 min.", "BoltzTraP2, band interpolation and Boltzmann transport, 4 runs (12 atoms, 14 bands): from 29 s (788 irreducible k-points) to 84 s (1,564 irreducible k-points) on 4 vCPUs (AMD EPYC), summing to 4.4 min.", "Together these used 5.4 vCPU-hours."]}}